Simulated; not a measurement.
{"formula": "CdBeSe2", "space_group": "Pna2_1", "property": "point defect", "of": {"defect": "Li on Cd's site"}, "method": {"name": "r²SCAN supercell at one k-point, searched from several starting structures in PBEsol, corrected for its size, and set against HSE06's band edges", "program": "VASP 6.6.1, with our DFT code for the band edges and the permittivity, and pydefect 0.10.1 for the correction", "known_error": "Twenty-four acceptors' levels were 0.26 eV from measured ones on average, and mostly too deep, and localised holes were up to 0.8 eV too deep; formation energies were 0.5 eV off for Schottky and Frenkel pairs, nearly all in halides, and a like calculation of neutral oxygen vacancies was 0.8 eV off."}, "notes": ["Charges from +1 to −1 were calculated, in a supercell of 64 atoms whose images lie 12.4 Å apart. There, at one mean-value k-point, away from Γ, VASP relaxed eight defect structures with PBEsol, and then, with r²SCAN, the best at each charge that the defect held. A relaxation stops, often at its first step in the second functional, once it is predicted to gain under 4 meV more in the first or 8 meV in the second, and that gain is counted. One that runs out of steps may have up to 50 meV left. The size correction (after Kumagai and Oba) uses a static permittivity of 9.0 to 9.7 by axis.", "The remaining notes are on the crystal's structure and ground state.", "The gap in r²SCAN is typically 20 to 30% too narrow, by our tests."], "caution": "Some of these results are doubtful; see the notes after them.", "structure": {"cell": {"a": 6.785, "b": 8.032, "c": 6.525}, "sites": [["Cd", "4a", 0.0887, 0.1227, 0], ["Be", "4a", 0.0719, 0.6258, 0.0014], ["Se", "4a", 0.0534, 0.5982, 0.6575], ["Se", "4a", 0.109, 0.1518, 0.5961]], "relaxed_in": "r²SCAN", "starting_structure": "a calculated one from the Alexandria database"}, "values": {"host_band_gap_eV": 2.81, "stable_charges": [0, -1], "further_charges_may_be_stable": true, "transition_levels": [{"charges": "0/-1", "above_valence_band_eV": 0.29, "below_conduction_band_eV": 2.52}], "formation_energy_with_fermi_level_at_valence_band_top_eV": {"0": 0.9, "-1": 1.19}, "formation_energy_with_fermi_level_in_mid_gap_eV": -0.22, "growth_for_these_energies": {"favours_the_defect": "most", "chemical_potentials_from_elements_at_0_K_eV": {"Li": -2.14, "Cd": -1.53}, "in_equilibrium_with": ["the phases into which the crystal would decompose, in its place", "elemental Se", "solid CdSe from the Materials Project", "solid Li₂Se from the Materials Project"]}, "unpaired_electrons": {"0": 1, "-1": 0}}, "ground_state": {"method": "r²SCAN", "program": "our DFT code", "energy_above_hull_meV_per_atom": 26, "magnetic_order": "none"}, "notes_on_the_results": {"notes": ["Aligned by the mean electrostatic potential, HSE06's valence-band top lies 0.30 eV below r²SCAN's, and its conduction-band bottom 0.13 eV above r²SCAN's, whose gap is 2.38 eV with the supercell's settings. Unless it is said below, a deep level stays put while those edges move, so its depth changes by that edge's shift.", "At the level (0/−1) the hole is localised on a single Se (one with 2 Be, 1 Cd and 1 Li neighbours), though it is at the point of spreading. Its energy is taken from the orbital that it empties, in the distorted cell with that orbital filled, since r²SCAN would spread it out, and moves with the valence-band top from r²SCAN to HSE06. In our tests holes that spread this far over their neighbours came out 0.2 to 0.3 eV too deep in a cell of the usual size. So this acceptor may really be shallow. It isn't known whether the defect can turn positive, since no starting structure put a second hole into the first one's distortion.", "At a charge of −1, it has 4 Se at 2.54 to 2.57 Å, where Cd had 4 Se at 2.65 Å. At a charge of 0 the defect has the localised hole. 49% of its orbital is on one Se, with 9% on another Se nearby. The first Se's 2 bonds to Be, of 2.21 Å, lengthen by 0.07 Å, its bond to Li, of 2.54 Å, lengthens by 0.41 Å, and its bond to Cd, of 2.61 Å, lengthens by 0.06 Å. The Se moves 0.24 Å relative to those neighbours.", "These energies put the crystal 26 meV per atom above its competing phases of other formulas, which is within the functional's error, so it is taken as level with them, which narrows the chemical potentials' range or fixes them.", "The following capture's numbers are only for information, and aren't settled, since the carrier is loosely trapped, and in GaN such a one's emission came out 0.8 eV too low. At a charge of 0 the defect can capture an electron from the conduction-band bottom, which frees 2.52 eV. The atoms then move, by 2.9 amu^½ Å in mass-weighted distance, and give 0.42 eV to phonons, so the emission peaks at 2.11 eV. Of that relaxation, 0.09 eV is the correction for the cell's size, mostly for the ions' polarisation beyond it. The motion and its forces are only those within the cell. By the forces that set off that motion, the phonons' mean energy is 40 meV, and so the Huang–Rhys factor is 11. That makes the band 0.30 eV wide at half its height in the cold, and 0.38 eV at 300 K. The two states' parabolas cross 2.7 eV up, which is the classical barrier to capture without light. Any error in HSE06's gap passes into these energies.", "With the Fermi level less than 1.63 eV below the conduction-band bottom its energy is below zero, so it would form until it had pushed the Fermi level back.", "Only the nearest neighbours are listed, so longer bonds may be left out. HSE06 often makes so wide a gap too narrow, by a few tenths of an eV or, in the widest, by over 2 eV, so levels may lie further from one edge or both than is given, and one just inside the true gap may be missed. The edges' error also passes into the formation energies of charged states, and of those with a shallow or localised carrier."]}, "run_times": {"this_property": ["Our DFT code, r²SCAN single point (16 atoms, 36 k-points): 16 s on 4 vCPUs (AMD EPYC).", "Our DFT code, HSE06 single point (16 atoms, 36 k-points): 1.8 min on 16 vCPUs (AMD EPYC).", "Our DFT code, r²SCAN single point with band energies (16 atoms, 54 k-points, bands at 4 k-points): 22 s on 4 vCPUs (AMD EPYC).", "Our DFT code, r²SCAN DFPT Γ-point phonons, permittivity and Born charges with their ground state (16 atoms, 48 k-points, further k-points of its own for the field's response): 2.9 min on 16 vCPUs (AMD EPYC).", "pydefect, finite-size charge corrections, 15 runs: 2 s each on 4 vCPUs (AMD EPYC), summing to 30 s.", "Its runs, timed or not, include those on the perfect crystal, and any on an element, but not those behind its hull of competing phases."]}}